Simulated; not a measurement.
{"formula": "C5H5N9O6", "space_group": "P-1", "property": "spin–orbit splittings at the band edges", "method": {"name": "r²SCAN with spin–orbit coupling", "program": "dft", "known_error": "In our tests on 11 semiconductors with no atom heavier than tellurium, r²SCAN's split-off energies were typically 5% under the measured ones (in Carrier and Wei, arXiv:cond-mat/0403409), while its gaps are usually too narrow, and its spin splittings have had only one test against measurement (Sakano et al., arXiv:1205.3005)."}, "notes": ["The bands, and so the gap, were made self-consistent with spin–orbit coupling, with no atom moved.", "The crystal has an inversion, which with time reversal keeps every level twofold, so no band's spins are split.", "Coordinates of k are in the reciprocal axes of the conventional cell.", "The remaining notes are on the crystal's structure and ground state.", "In a crystal of molecules, the gap in r²SCAN+rVV10 was typically 35 to 45% narrower than by G₀W₀ in our tests."], "structure": {"cell": {"a": 5.214, "b": 8.981, "c": 12.194, "alpha": 109.22, "beta": 99.37, "gamma": 102.85}, "sites": [["C", "2i", 0.0464, 0.4201, 0.1898], ["C", "2i", 0.0592, 0.704, 0.7709], ["C", "2i", 0.1151, 0.2133, 0.4796], ["C", "2i", 0.3166, 0.1725, 0.4231], ["C", "2i", 0.3207, 0.7757, 0.8472], ["H", "2i", 0.0253, 0.8337, 0.0939], ["H", "2i", 0.1069, 0.3598, 0.911], ["H", "2i", 0.1664, 0.1985, 0.8134], ["H", "2i", 0.3133, 0.2608, 0.9601], ["H", "2i", 0.4819, 0.1277, 0.4496], ["O", "2i", 0.1123, 0.7566, 0.3728], ["O", "2i", 0.2084, 0.1255, 0.631], ["O", "2i", 0.2624, 0.0336, 0.066], ["O", "2i", 0.3746, 0.6141, 0.1678], ["O", "2i", 0.4435, 0.0085, 0.8085], ["O", "2i", 0.4773, 0.5243, 0.3096], ["N", "2i", 0.0475, 0.7331, 0.5838], ["N", "2i", 0.0575, 0.257, 0.3237], ["N", "2i", 0.0666, 0.1944, 0.5865], ["N", "2i", 0.1378, 0.2458, 0.8977], ["N", "2i", 0.1403, 0.5764, 0.8988], ["N", "2i", 0.2758, 0.2016, 0.3233], ["N", "2i", 0.3175, 0.5282, 0.2255], ["N", "2i", 0.3664, 0.6963, 0.9213], ["N", "2i", 0.4873, 0.0743, 0.1366]], "relaxed_in": "r²SCAN+rVV10", "starting_structure": "a measured one from the Crystallography Open Database"}, "values": {"r²SCAN_gap_without_the_coupling_eV": 2.71, "r²SCAN_gap_with_the_coupling_eV": 2.71, "valence_top_at": "near k = (0.42, 0.25, −0.25)", "conduction_bottom_at": "zone-boundary point k = (−0.5, 0.5, 0.5)", "valence_spin_splitting_meV": 0, "valence_spin_splitting_coefficient_α_eV_Å": 0, "conduction_spin_splitting_meV": 0, "conduction_spin_splitting_coefficient_α_eV_Å": 0}, "ground_state": {"method": "r²SCAN+rVV10", "program": "dft", "energy_above_hull_meV_per_atom": 607, "magnetic_order": "none"}, "notes_on_the_results": {"notes": ["Without the coupling, neither edge is a threefold level that lies clear of the other bands, so no split-off energy is given."]}, "run_times": {"this_property": ["r²SCAN single point, 2 runs (50 atoms): 15 s (24 k-points) and 40 s (84 k-points) on 16 vCPUs (Intel Xeon).", "r²SCAN single point with band energies, 3 runs (50 atoms, 24 k-points): from 7 s (bands at 15 k-points) to 53 s (bands at 70 k-points) on 16 vCPUs, summing to 92 s.", "r²SCAN+SOC single point with band energies (50 atoms, 24 k-points, with a search for the band edges over many further k-points): 33 s on 16 vCPUs (Intel Xeon).", "Together these used 48 vCPU-minutes."]}}